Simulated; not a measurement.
{"formula": "NiS", "space_group": "P4_2/mnm", "property": "band gap", "method": {"name": "HSE06, without phonons or spin–orbit coupling", "program": "dft", "known_error": "In our tests HSE06 closed several narrow gaps, of up to 0.3 eV, and an optical one of 0.75 eV. A zero can also be false where the real crystal has a lower symmetry."}, "notes": ["The calculation keeps the crystal's symmetry, so it could miss a gap that needs orbitals or charges to order, or atoms to pair."], "values": {"band_gap_eV": 0.0}, "measured": ["Measured on NiS (hexagonal NiAs-type, low-temperature phase, P63/mmc): band gap 0.15 eV (single crystal, optical reflectivity)."], "structure": {"cell": {"a": 6.102, "c": 3.434}, "sites": [["Ni", "4f", 0.1424, 0.1424, 0], ["S", "4g", 0.2062, 0.7938, 0]], "relaxed_in": "r²SCAN", "starting_structure": "a calculated one from the Alexandria database"}, "ground_state": {"method": "r²SCAN", "program": "dft", "energy_above_hull_meV_per_atom": 26, "band_gap_eV": 0.0, "magnetic_order": "none"}, "notes_on_the_results": {"notes": ["The remaining notes are on the crystal's structure and ground state.", "The crystal lies 26 meV per atom above another structure of this formula, a measured one (COD 9009240) in space group P6_3/mmc."]}, "run_times": {"this_property": ["HSE06 single point with band energies (8 atoms, 128 k-points, bands at 5 k-points): 16 s on 16 vCPUs (AMD EPYC).", "HSE06 single point (8 atoms, 128 k-points): 15 s on 16 vCPUs (AMD EPYC).", "Together these used 8.3 vCPU-minutes."]}}